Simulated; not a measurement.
{"material": "amorphous As₁₂Ge₈S₈₀", "nominal_atomic_percent": {"As": 12.0, "Ge": 8.0, "S": 80.0}, "how_its_cells_were_made": "A learned potential (a NEP) cooled 6 melts of about 100 atoms (starting temperature 1200 K) at 0.7 K/ps, under 0.3 GPa, and another, PET-MAD, annealed them. VASP, in r²SCAN+rVV10 without spin, then relaxed each glass's atoms and volume at 0 K. The melts were cooled under a load, which was chosen to bring six trial glasses near their measured densities. So fast a quench leaves more disorder than a real glass has, and the composition may really crystallise or unmix.", "cells": 6, "density": {"method": "The volume that VASP's r²SCAN+rVV10 gave after the learned potential's quench.", "known_error": "It was about 4% under the measured density in 32 chalcogenide glasses and films.", "g_per_cm3": 2.5}, "thermal_conductivity": {"method": "Calculated by the harmonic theory of Allen and Feldman, in r²SCAN+rVV10 without spin, by our plane-wave PAW DFT code. That relaxed each cell's atoms again at its volume, to 0.003 eV/Å, and found its force constants by perturbation theory, at 300 eV and Γ. They were interpolated to 4×4×4 wavevectors, with the long-ranged forces of the Born charges. A mode's diffusivity sums its couplings to the others by the heat flux, and we gave that sum's delta function a Gaussian's standard deviation of 0.6 to 0.63 meV, which is four spacings of the lower half of the modes. The modes have Bose–Einstein statistics, and the structure is frozen at every temperature. Anharmonicity, the long free paths of sound waves, any electrons' heat and a film's interfaces are left out.", "known_error": "It usually reads low, and it failed its check on changes. For about 35 chalcogenide glasses and films at room temperature, it gave a median of about 0.75 of the measured value, and 0.6 to 1.15 for eight in ten. Most bulk selenides read about 0.7, as did Ge₂Sb₂Te₅, the best-measured film, while one laboratory's films and two Te-rich glasses mostly read high. It followed the changes among bulk Ge–Ga–Se glasses, but among like tellurides it did worse than assuming none. Other temperatures are unchecked, and many such glasses soften or crystallise below 600 K.", "numerical_tests": "In tests on about ten chalcogenide cells, another k-point moved the value at 300 K by up to 4%, and the recommended 500 eV by about 1% at most. Leaving out the Born charges' forces lowered it by 2 to 6%. VASP's force constants, with our own sum, gave 7% more in one cell. Twice the atoms moved GeSe₂'s by −1 ± 3%.", "at_300_k_w_per_m_k": 0.157, "its_standard_error_over_the_cells": 0.005, "by_cell_at_300_k_w_per_m_k": {"1": 0.167, "2": 0.142, "3": 0.147, "4": 0.172, "5": 0.159, "6": 0.157}, "thermal_diffusivity_at_300_k_mm2_per_s": 0.116, "by_temperature_w_per_m_k": {"100 K": 0.136, "150 K": 0.147, "200 K": 0.152, "250 K": 0.155, "300 K": 0.157, "400 K": 0.159, "500 K": 0.16, "600 K": 0.161}}, "minimum_thermal_conductivity": {"method": "Cahill and Pohl's formula, for comparison, with the speeds of sound from Voigt's averages of VASP's r²SCAN+rVV10 elastic constants. For those a learned potential proposed how the ions follow a strain.", "known_error": "It reads high. For about 35 chalcogenides, the value at 300 K was a median 1.3 times the measured one, and 1.1 to 2.1 for eight in ten. Such cells' Young's moduli average about 14% under the measured ones, so the speeds are probably a little low.", "longitudinal_and_transverse_speeds_km_per_s": [2.47, 1.29], "at_300_k_w_per_m_k": 0.31, "at_high_temperature_w_per_m_k": 0.31}, "thermodynamics": {"method": "Our harmonic sums over the same r²SCAN+rVV10 modes of our DFT code, at constant volume.", "known_error": "They weren't checked against measurements. They leave out anharmonicity, expansion, the glass transition and the configurational entropy.", "heat_capacity_j_per_g_k": {"100 K": 0.323, "150 K": 0.417, "200 K": 0.479, "250 K": 0.518, "300 K": 0.544, "400 K": 0.573, "500 K": 0.588, "600 K": 0.596}, "vibrational_entropy_at_300_k_j_per_k_and_mole_of_atoms": 32.6, "zero_point_energy_mev_per_atom": 41.7}, "vibrations": {"method": "Our sums over the same harmonic r²SCAN+rVV10 modes and Allen–Feldman diffusivities of our DFT code, with the cells pooled. A participation ratio is 1 where all atoms share a mode's energy equally.", "known_error": "They weren't checked against measurements. In four cells of various glasses, VASP's wavenumbers agreed within about 5 cm⁻¹ (root mean square). So small a cell describes the lowest band poorly, and overstates a localised mode's participation ratio.", "columns": ["per cent of the modes", "their mean diffusivity in mm²/s", "per cent of the conductivity at 300 K", "their mean participation ratio at Γ", "per cent of the infrared intensity at Γ, by the Born charges of every cell"], "by_wavenumber_per_cm": {"0 to 50": [11.3, 0.348, 38.5, 0.46, 0.2], "50 to 100": [17.0, 0.196, 32.2, 0.45, 1.4], "100 to 150": [13.5, 0.118, 15.2, 0.36, 3.4], "150 to 200": [11.1, 0.068, 7.0, 0.26, 6.1], "200 to 250": [7.4, 0.024, 1.6, 0.12, 2.8], "250 to 300": [2.8, 0.011, 0.3, 0.05, 10.7], "300 to 350": [9.1, 0.028, 2.0, 0.11, 28.8], "350 to 400": [12.1, 0.029, 2.6, 0.12, 31.8], "400 to 450": [6.7, 0.011, 0.5, 0.07, 10.7], "450 to 500": [7.1, 0.004, 0.2, 0.04, 3.2], "500 to 550": [1.9, 0.002, 0.0, 0.03, 0.8], "550 to 600": [0.1, 0.0, 0.0, 0.02, 0.1]}}, "dielectric_response": {"method": "Perturbation theory in r²SCAN+rVV10 by our DFT code, on one shifted k-point, with the ions' part from the harmonic modes at Γ. One soft mode can dominate that part in a cell, so these are medians over every cell.", "known_error": "These weren't checked against measurements, and defect levels in a quenched cell's gap can inflate them. In 99 chalcogenide cells the electronic constant was a median 6% above that of a method in VASP, and the static one 9%.", "electronic_dielectric_constant": 4.99, "static_dielectric_constant": 6.13, "mean_born_charges_e": {"As": 1.68, "Ge": 2.51, "S": -0.5}}, "run_times": ["r²SCAN+rVV10 relaxation, perturbation theory with a field and Allen–Feldman sums in our DFT code, 6 runs (100 atoms): 492 to 560 s each on 16 vCPUs (AMD EPYC)."]}